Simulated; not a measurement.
{"formula": "Sr2FeNbO6", "space_group": "P2_1/c", "property": "Bader charges", "method": {"name": "r²SCAN+U (U = 2.5 eV on Fe), with Bader's analysis of the density", "program": "our DFT code", "known_error": "In our tests on over 100 crystals, our DFT code's and VASP's mean charges of an element differed by 0.01 e in the median, and by about 0.3 e at most, in perchlorates, where our DFT code's match a calculation with all the electrons."}, "notes": ["A Bader charge is not an oxidation state: in a salt it's usually smaller, and in an alloy it also counts how the atoms share the space.", "Our own script averages the atoms' charges, and gives any maximum of the density on a bond between two like atoms of a non-metal or metalloid to those atoms.", "The remaining notes are on the crystal's structure and ground state.", "In our tests on oxides, the gap in r²SCAN with a U missed measured ones by 0.5 eV on average, and was about as often too wide as too narrow.", "r²SCAN+U can choose the wrong magnetic order, or give one to a crystal that really has none."], "values": {"mean_charges_e": {"Sr": 1.63, "Fe": 1.95, "Nb": 2.83, "O": -1.34}, "mean_basin_volumes_Å3": {"Sr": 15.8, "Fe": 7.4, "Nb": 8.7, "O": 12.9}}, "structure": {"cell": {"a": 5.633, "b": 5.612, "c": 9.724, "beta": 125.4}, "sites": [["Sr", "4e", 0.2472, 0.0096, 0.7497], ["Fe", "2a", 0, 0, 0], ["Nb", "2d", 0.5, 0, 0.5], ["O", "4e", 0.2128, 0.2334, 0.4747], ["O", "4e", 0.2415, 0.7374, 0.4746], ["O", "4e", 0.3012, 0.0036, 0.2523]], "relaxed_in": "r²SCAN+U (U = 2.5 eV on Fe)", "starting_structure": "a calculated one from the Alexandria database"}, "ground_state": {"method": "r²SCAN+U", "program": "our DFT code", "energy_above_hull_meV_per_atom": 0, "magnetic_order": "antiferromagnetic"}, "run_times": {"this_property": ["Our DFT code, r²SCAN+U single point with Bader charges (40 atoms, 80 k-points, spin-polarised): 49 s on 16 vCPUs (AMD EPYC)."]}}